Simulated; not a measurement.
{"formula": "Sc2RuAl3", "space_group": "P6_3/mmc", "property": "dilute substitutional solute", "of": {"solute": "Si"}, "method": {"name": "r²SCAN supercell, relaxed in a fixed cell and corrected for its strain", "program": "dft", "known_error": "In pure non-magnetic metals, plain r²SCAN missed 22 measured heats of solution by 0.13 eV on average and up to 0.5, 32 changes of volume by 0.6 Å³ and up to 3.8, with transition metals' the worst, and 18 bindings with a vacancy by 0.07 eV and up to 0.2, and all three heats at saturation were 0.3 to 0.7 eV too high; no compound was checked; no magnet was checked in this functional."}, "notes": ["One atom of Si took the place of one of Al or Ru or Sc in a ferromagnetic supercell of 48 atoms that repeats every 10.0 Å, and the atoms were relaxed in the fixed cell. Each of three unlike sites was calculated."], "caution": "The crystal's structure or ground state is in some doubt; see the notes after the results.", "structure": {"cell": {"a": 5.281, "c": 8.528}, "sites": [["Sc", "4f", "1/3", "2/3", 0.0546], ["Ru", "2a", 0, 0, 0], ["Al", "6h", 0.8353, 0.6706, 0.25]], "relaxed_in": "r²SCAN", "starting_structure": "a calculated one from the Materials Project"}, "values": {"replaces": "Al", "heat_of_solution_from_its_element_eV": -1.21, "chemical_potential_of_the_replaced_atom_for_that_heat_from_its_element_eV": -0.85, "heat_of_solution_at_saturation_eV": 0.25, "change_of_volume_Å3_per_solute_atom": -4.4}, "ground_state": {"method": "r²SCAN", "program": "dft", "energy_above_hull_meV_per_atom": 0, "magnetic_order": "ferromagnetic", "kind_of_order_is_decided_in_this_method": false}, "notes_on_the_results": {"notes": ["Its heat of solution on Al is −1.21 eV, counted from Si (space group Fd-3m), so dissolving it gives off heat. That is for the growth of the host that favours the solute most, with a chemical potential, counted from the element at 0 K, of −0.85 eV for Al, in equilibrium with solid Sc₂RuAl (structure by analogy). The heat would be −0.81 eV on Ru and 1.03 eV on Sc, in the growth that favours each. So those differences needn't be site preferences. The Si prefers the site of Al to that of Ru by 1.06 eV where the host is grown poorest in Al, and the site of Al to that of Ru by 0.21 eV where it is poorest in Ru or Sc. At saturation the heat on Al is 0.25 eV, with chemical potentials, counted from the elements at 0 K, of −1.26 eV for Si and −0.64 eV for Al, in equilibrium with solid Sc₃RuAl₃Si₂ from Alexandria and solid ScRuSi from the Materials Project. That heat depends on how stable solid Sc₃RuAl₃Si₂ really is, for which only a predicted structure was used. The higher the heat at saturation, the less dissolves.", "With the Si on Al, relaxing moves the nearest atoms: 4 Al by 0.01 Å inwards; 2 Ru by 0.07 Å inwards; 6 Sc by 0.02 Å inwards. The Si stays on the site, and as nearest neighbours has 2 Ru at 2.55 Å, 4 Al at 2.61 to 2.65 Å and 6 Sc at 3.01 to 3.10 Å. By the cell's stress and the host's bulk modulus, each atom of Si would shrink the crystal by 4.4 Å³, or 26% of a mean atom's volume. The Si has next to no moment. It changes the crystal's net moment by −0.09 μB.", "On Ru the Si would change the volume by −0.1 Å³, and has 6 Al at 2.70 Å and 6 Sc at 3.10 Å. On Sc it would change the volume by −7.4 Å³, and has 3 Ru at 2.87 to 2.96 Å, 4 Sc at 3.03 to 3.18 Å and 9 Al at 3.07 to 3.19 Å.", "No site between the atoms was calculated. Each cell was relaxed again after the Si had been pushed 0.3 Å off its place, so that no symmetry could hold it. That gained no more than 0.02 eV. A lower form may still have been missed. Zero-point motion and the entropy of vibrations are left out.", "The remaining notes are on the crystal's structure and ground state.", "The magnetic order is undecided, since the lowest states are too close to rank with confidence. DFT often gives a metal weak moments that the real one lacks, so this one's may not be real."]}, "run_times": {"this_property": ["Choice of a supercell: 2 s on 16 vCPUs (AMD EPYC).", "r²SCAN single point, 6 runs (spin-polarised): from 37 s (12 atoms, 864 k-points) to 9.6 min (48 atoms, 6×6×6 k-mesh) on 16 vCPUs, summing to 24 min.", "r²SCAN relaxation in a fixed cell, 9 runs (48 atoms, 3×3×3 k-mesh, spin-polarised): from 57 s (4 steps) to 4.3 min (6 steps) on 16 vCPUs (AMD EPYC), summing to 22 min.", "Together these used 12 vCPU-hours.", "Its runs, timed or not, include those on the perfect crystal, but not any shared ones behind its elements' energies and its competing phases."]}}